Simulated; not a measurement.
{"formula": "Hf2Ti4N3S3", "space_group": "C2/c", "property": "Bader charges", "method": {"name": "r²SCAN, with Bader's analysis of the density", "program": "our DFT code", "known_error": "In our tests on over 100 crystals, our DFT code's and VASP's mean charges of an element differed by 0.01 e in the median, and by about 0.3 e at most, in perchlorates, where our DFT code's match a calculation with all the electrons."}, "notes": ["A Bader charge is not an oxidation state: in a salt it's usually smaller, and in an alloy it also counts how the atoms share the space.", "Our own script averages the atoms' charges, and gives any maximum of the density on a bond between two like atoms of a non-metal or metalloid to those atoms.", "Electrons between the atoms, as in an electride, count as an atom's unless the density has a maximum there.", "The values leave out spin–orbit coupling."], "structure": {"cell": {"a": 9.788, "b": 5.655, "c": 11.74, "beta": 106.14}, "sites": [["Hf", "8f", 0.053, 0.086, 0.8993], ["Ti", "8f", 0.1142, 0.4251, 0.0922], ["Ti", "8f", 0.2151, 0.4119, 0.4079], ["N", "4c", 0.25, 0.25, 0], ["N", "8f", 0.0816, 0.2457, 0.5001], ["S", "4e", 0, 0.5678, 0.25], ["S", "8f", 0.174, 0.0915, 0.2496]], "relaxed_in": "r²SCAN", "starting_structure": "a calculated one from the Open Quantum Materials Database"}, "values": {"mean_charges_e": {"Hf": 1.93, "Ti": 1.53, "N": -1.96, "S": -1.37}, "mean_basin_volumes_Å3": {"Hf": 11.6, "Ti": 9.3, "N": 12.1, "S": 19.8}}, "ground_state": {"method": "r²SCAN", "program": "our DFT code", "energy_above_hull_meV_per_atom": 83, "magnetic_order": "none"}, "run_times": {"this_property": ["Our DFT code, r²SCAN single point with Bader charges (24 atoms, 288 k-points): 54 s on 16 vCPUs (Intel Xeon)."]}}